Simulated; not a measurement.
{"formula": "Tl6TeO12", "space_group": "R-3", "property": "spin–orbit splittings at the band edges", "method": {"name": "r²SCAN with spin–orbit coupling", "program": "dft", "known_error": "In our tests on 11 semiconductors with no atom heavier than tellurium, r²SCAN's split-off energies were typically 5% under the measured ones (in Carrier and Wei, arXiv:cond-mat/0403409), while its gaps are usually too narrow, and its spin splittings have had only one test against measurement (Sakano et al., arXiv:1205.3005)."}, "notes": ["The bands, and so the gap, were made self-consistent with spin–orbit coupling, with no atom moved.", "The crystal has an inversion, which with time reversal keeps every level twofold, so no band's spins are split."], "caution": "The crystal's structure or ground state is in some doubt; see the notes after the results.", "structure": {"cell": {"a": 9.711, "c": 9.519}, "sites": [["Tl", "18f", 0.0445, 0.2581, 0.6509], ["Te", "3a", 0, 0, 0], ["O", "18f", 0.0226, 0.2244, 0.399], ["O", "18f", 0.0387, 0.1833, 0.8885]], "relaxed_in": "r²SCAN", "starting_structure": "a measured one from the Crystallography Open Database"}, "values": {"r²SCAN_gap_without_the_coupling_eV": 0.07, "r²SCAN_gap_with_the_coupling_eV": 0.08, "valence_top_at": "Γ", "conduction_bottom_at": "Γ", "valence_spin_splitting_meV": 0, "valence_spin_splitting_coefficient_α_eV_Å": 0, "conduction_spin_splitting_meV": 0, "conduction_spin_splitting_coefficient_α_eV_Å": 0}, "ground_state": {"method": "r²SCAN", "program": "dft", "energy_above_hull_meV_per_atom": 0, "magnetic_order": "none"}, "notes_on_the_results": {"notes": ["Without the coupling, the valence edge at Γ has three levels within 47 meV. With it, the second pair of levels there lies 30 meV lower than the first, and the third 72 meV lower. The closest fit to one threefold level has a split-off energy of 48 meV. That doesn't count as a value, since unrelated levels can fit so small an energy by chance.", "Without the coupling, the conduction edge isn't a threefold level that lies clear of the other bands, so it gets no split-off energy.", "The remaining notes are on the crystal's structure and ground state.", "In r²SCAN, a gap as narrow as this crystal's is often half the real one, or less."]}, "run_times": {"this_property": ["r²SCAN+SOC single point with band energies (19 atoms, 5×5×5 k-mesh, with a search for the band edges over many further k-points): 18 s on 16 vCPUs (AMD EPYC)."]}}